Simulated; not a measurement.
{"formula": "Sc3Cu2Ga2", "space_group": "Immm", "property": "Bader charges", "method": {"name": "r²SCAN, with Bader's analysis of the density", "program": "our DFT code", "known_error": "In our tests on over 100 crystals, our DFT code's and VASP's mean charges of an element differed by 0.01 e in the median, and by about 0.3 e at most, in perchlorates, where our DFT code's match a calculation with all the electrons."}, "notes": ["Sites are numbered by element in the order of the structure's list, and are given only where an element's atoms differ by 0.05 e or more.", "A Bader charge is not an oxidation state: in a salt it's usually smaller, and in an alloy it also counts how the atoms share the space.", "Our own script averages the atoms' charges, and gives any maximum of the density on a bond between two like atoms of a non-metal or metalloid to those atoms.", "Electrons between the atoms, as in an electride, count as an atom's unless the density has a maximum there."], "caution": "The crystal's structure or ground state is in some doubt; see the notes after the results.", "values": {"mean_charges_e": {"Sc": 1.49, "Cu": -0.86, "Ga": -1.38}, "charges_of_unlike_sites_e": {"Sc1": 1.6, "Sc2": 1.44}, "mean_basin_volumes_Å3": {"Sc": 12.2, "Cu": 18.5, "Ga": 25.1}}, "structure": {"cell": {"a": 3.321, "b": 4.224, "c": 17.661}, "sites": [["Sc", "2a", 0, 0, 0], ["Sc", "4j", 0.5, 0, 0.3082], ["Cu", "4i", 0, 0, 0.433], ["Ga", "4j", 0.5, 0, 0.1417]], "relaxed_in": "r²SCAN", "starting_structure": "a calculated one from the Alexandria database"}, "ground_state": {"method": "r²SCAN", "program": "our DFT code", "energy_above_hull_meV_per_atom": 37, "magnetic_order": "ferromagnetic"}, "notes_on_the_results": {"notes": ["The remaining notes are on the crystal's structure and ground state.", "DFT often gives a metal weak moments that the real one lacks, so this one's may not be real."]}, "run_times": {"this_property": ["Our DFT code, r²SCAN single point with Bader charges (7 atoms, 675 k-points, spin-polarised): 29 s on 16 vCPUs (AMD EPYC)."]}}